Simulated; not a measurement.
{"formula": "LaZnSn", "space_group": "P6_3/mmc", "property": "Bader charges", "method": {"name": "r²SCAN, with Bader's analysis of the density", "program": "our DFT code", "known_error": "In our tests on over 100 crystals, our DFT code's and VASP's mean charges of an element differed by 0.01 e in the median, and by about 0.3 e at most, in perchlorates, where our DFT code's match a calculation with all the electrons."}, "notes": ["Sites are numbered by element in the order of the structure's list, and are given only where an element's atoms differ by 0.05 e or more.", "A Bader charge is not an oxidation state: in a salt it's usually smaller, and in an alloy it also counts how the atoms share the space.", "Our own script averages the atoms' charges, and gives any maximum of the density on a bond between two like atoms of a non-metal or metalloid to those atoms.", "Electrons between the atoms, as in an electride, count as an atom's unless the density has a maximum there.", "The values leave out spin–orbit coupling."], "values": {"mean_charges_e": {"La": 1.45, "Zn": -0.37, "Sn": -1.08}, "charges_of_unlike_sites_e": {"La1": 1.5, "La2": 1.41}, "mean_basin_volumes_Å3": {"La": 24.3, "Zn": 20.2, "Sn": 34.3}}, "structure": {"cell": {"a": 4.581, "c": 17.359}, "sites": [["La", "2a", 0, 0, 0], ["La", "2b", 0, 0, 0.25], ["Zn", "4f", "1/3", "2/3", 0.1557], ["Sn", "4f", "1/3", "2/3", 0.617]], "relaxed_in": "r²SCAN", "starting_structure": "a calculated one from the Materials Project"}, "ground_state": {"method": "r²SCAN", "program": "our DFT code", "energy_above_hull_meV_per_atom": 0, "magnetic_order": "none"}, "run_times": {"this_property": ["Our DFT code, r²SCAN single point with Bader charges (12 atoms, 363 k-points): 29 s on 4 vCPUs (AMD EPYC)."]}}